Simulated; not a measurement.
{"title": "The resistivity that dilute N adds to Ni2Al3", "method": "Plane-wave PAW DFT in our DFT code, at 570 eV with a Fermi–Dirac smearing of 0.1 eV. In a small cell of 90 sites, r²SCAN relaxed each defect from one or more shaken starts with no symmetry, and the lowest end was searched for lower electronic and magnetic states in each functional but LAK, which is run without spin, and only where r²SCAN finds no moment. A moment that gains under 0.01 eV is dropped. That form, and up to two within 0.2 eV of it, were then relaxed with their symmetry held in a large cell of 180 sites at the crystal's own lattice, which chose between them. The resistivity is that of a lone defect in the infinite metal, to all orders in the large cell's self-consistent potential (on 3×3×3 k-points), and is averaged over its equivalent sites and orientations. One at.% is one defect for each 100 of the crystal's atoms. Between the sites, a separate search in that small cell began from the host's own relaxed interstitials, with the guest in the place of a neighbouring host atom. Up to five of its lowest new ends were further starts, and were ranked in the large cell too. One is taken if it's lower by about 0.02 eV or more. At the Al site 1a and the Al site 2d, a separate search in that small cell began with the guest in holes beside the empty site, or in the place of an unlike neighbour that had moved onto it. A few of its lowest new ends were further starts, and were ranked in the large cell too. One is taken if it's lower by about 0.02 eV or more. At the Al site 2d, that search had one more start, which was modelled on the lowest form of a wider search of ours, in which learned potentials proposed forms and VASP relaxed them. At the Al site 1a and the Al site 2d, a lower form of another sort, with the guest well off that site or a host atom off its own, is given separately, as a pair. Its gain is from the final runs, while the energies of the next lowest ends are the relaxations', so the two can differ. PBEsol, RPBE and LAK take the same structure, scaled to their own volume of the crystal. It's the cold, dilute limit, with no phonons, clusters or Kondo effect, and with no spin–orbit coupling unless that is named.", "our tests": "In our r²SCAN tests on about ten symmetric defects in six good metals, a denser mesh or a smearing of 0.04 eV changed the resistivity by at most 2%, and a cell of half the size by at most 4% (or 5% for one very weak scatterer). On 28 impurities' places, about twice as many fresh starts of the same kinds found nothing lower by more than about 0.01 eV, but other kinds of start often did. The functionals' spread is no bound on the error. Every guest between the sites also had a separate search, which began with it in a host atom's place. That found a lower form for about one in twelve, all in compounds, and their records give that form or tell of it. About half of all the guests between the sites also had a wider search in VASP, which led to a form lower than ours for about 4% of them, so some of the rest probably have one too. Where H, B, C, N, O, F, P, S, Cl or Ar stands for a host atom, it was also searched from farther off that site. That found a lower form or pair at about one site in five, as their records say. Other guests had that search only in a few roomy hosts. About 600 of the searched sites also had a wider search in VASP, which led to a still lower form or pair at about 4% of them, so some of the rest probably have one too.", "lab check": "This method passed its lab check on elemental metals. The main method differed from the measured residual resistivities of 67 solutes and vacancies, in 12 elemental metals, by 30% on average, where our limit for passing is 35%. The 6 vacancies were off by a factor of 1.6 on average (5 too high), and the 12 solutes in cobalt by a factor of 1.6 on average (11 too low). The worst was a magnetic solute, too low by a factor of 4.9 in r²SCAN, but within a quarter in three other functionals. The main method differed from 6 less certain values, among them Ru's only two, by a factor of 2.3 on average. We found no measurement for Rh, Ir or a compound.", "host": {"formula": "Ni2Al3", "structure": "D513", "space group": "P-3m1 (164)", "a, b and c in r²SCAN, Å": [4.006, 4.006, 4.866]}, "defects": [{"defect": "N between the sites", "the added resistivity in the dilute limit, in µΩ·cm per at.%, as a mean over directions": {"r²SCAN": 28.4, "PBEsol": 26.7, "RPBE": 27.0, "LAK": 30.2}, "the methods' range, as % of their mean": 12, "that resistivity along each axis, in r²SCAN": {"a": 21.9, "c": 41.3}, "that resistivity from the small cell, in r²SCAN": {"relaxed": 28.1}, "the relaxed defect, in r²SCAN": {"nearest atoms' distances from it, Å (and those of their sites in the perfect crystal)": ["1 Al at 1.86 (1.79)", "1 Ni at 1.87 (1.58)", "2 Al at 1.97 (2.00)", "1 Al at 1.99 (2.13)"], "largest move of a host atom, Å": 0.29, "swelling of the crystal at a fixed number of sites, Å³, from the stress": 7.1, "Bader charge, e": -2.33, "host atoms' median Bader charges, e": {"Ni": -2.75}}, "search": {"starts": 8, "of which ended in this form": 4, "next lowest ends, in r²SCAN": [{"eV higher, in the large cell": -0.01, "nearest atoms": {"Al": 4}, "shortest distance, Å": 1.85}, {"eV higher, in the small cell": 0.57, "nearest atoms": {"Al": 2, "Ni": 2}, "shortest distance, Å": 1.77}, {"eV higher, in the small cell": 0.69, "nearest atoms": {"Al": 2, "Ni": 3}, "shortest distance, Å": 1.79}]}, "doubts": ["Some of these results are doubtful; see the notes after them."], "notes_on_the_results": {"doubts": ["Another form lies within 0.04 eV, and may be the real one."]}}, {"defect": "N off the middle of the Al site 1a", "the added resistivity in the dilute limit, in µΩ·cm per at.%, as a mean over directions": {"r²SCAN": 39.4, "PBEsol": 34.6, "RPBE": 36.0, "LAK": 41.7}, "the methods' range, as % of their mean": 19, "that resistivity along each axis, in r²SCAN": {"a": 28.4, "c": 61.3}, "that resistivity from the small cell, in r²SCAN": {"relaxed": 39.9, "with the host's atoms left on their sites": 40.3}, "the relaxed defect, in r²SCAN": {"nearest atoms' distances from it, Å (and those of their sites in the perfect crystal)": ["2 Ni at 1.84 (2.02)", "1 Ni at 1.90 (1.92)", "1 Al at 1.95 (1.80)"], "largest move of a host atom, Å": 0.19, "distance from the site's middle, Å": 1.08, "swelling of the crystal at a fixed number of sites, Å³, from the stress": -1.1, "Bader charge, e": -1.35, "host atoms' median Bader charges, e": {"Ni": -2.75}}, "search": {"starts": 6, "of which ended in this form": 4, "next lowest ends, in r²SCAN": [{"eV higher, in the small cell": 0.28, "nearest atoms": {"Ni": 4, "Al": 1}, "shortest distance, Å": 1.81}]}, "doubts": ["Some of these results are doubtful; see the notes after them."], "notes_on_the_results": {"doubts": ["In r²SCAN it's only metastable, since the same atoms are 0.91 eV lower as a pair: N at a vacancy of Ni, near Ni on the Al site 1a."]}}, {"defect": "N bound to a vacancy on the Al site 2d", "the added resistivity in the dilute limit, in µΩ·cm per at.%, as a mean over directions": {"r²SCAN": 38.3, "PBEsol": 35.5, "RPBE": 36.5, "LAK": 39.7}, "the methods' range, as % of their mean": 11, "that resistivity along each axis, in r²SCAN": {"a": 30.1, "c": 54.6}, "that resistivity from the small cell, in r²SCAN": {"relaxed": 38.1, "with the host's atoms left on their sites": 33.2}, "the relaxed defect, in r²SCAN": {"nearest atoms' distances from it, Å (and those of their sites in the perfect crystal)": ["1 Ni at 1.83 (1.57)", "2 Al at 1.87 (2.00)", "1 Al at 1.98 (2.09)"], "largest move of a host atom, Å": 0.26, "distance from the site's middle, Å": 1.82, "swelling of the crystal at a fixed number of sites, Å³, from the stress": 2.5, "Bader charge, e": -2.04, "host atoms' median Bader charges, e": {"Ni": -2.74}}, "search": {"starts": 12, "of which ended in this form": 1, "next lowest ends, in r²SCAN": [{"eV higher, in the large cell": 0.11, "nearest atoms": {"Al": 3, "Ni": 1}, "shortest distance, Å": 1.81}, {"eV higher, in the large cell": 0.25, "nearest atoms": {"Ni": 2, "Al": 3}, "shortest distance, Å": 1.84}, {"eV higher, in the small cell": 0.3, "nearest atoms": {"Ni": 2, "Al": 3}, "shortest distance, Å": 1.86}]}, "doubts": ["Some of these results are doubtful; see the notes after them."], "notes_on_the_results": {"doubts": ["In r²SCAN it's only metastable, since the same atoms are 0.67 eV lower as a pair: N at a vacancy of Ni, near Ni on the Al site 2d."]}}, {"defect": "N bound to a vacancy on the Ni site", "the added resistivity in the dilute limit, in µΩ·cm per at.%, as a mean over directions": {"r²SCAN": 25.6, "PBEsol": 25.4, "RPBE": 25.6, "LAK": 28.1}, "the methods' range, as % of their mean": 10, "that resistivity along each axis, in r²SCAN": {"a": 22.7, "c": 31.4}, "that resistivity from the small cell, in r²SCAN": {"relaxed": 26.2, "with the host's atoms left on their sites": 28.3}, "the relaxed defect, in r²SCAN": {"nearest atoms' distances from it, Å (and those of their sites in the perfect crystal)": ["1 Al at 1.81 (1.48)", "3 Al at 2.01 (2.31)"], "largest move of a host atom, Å": 0.32, "distance from the site's middle, Å": 0.96, "swelling of the crystal at a fixed number of sites, Å³, from the stress": -0.5, "Bader charge, e": -2.5, "host atoms' median Bader charges, e": {"Ni": -2.74}}, "search": {"starts": 7, "of which ended in this form": 2, "next lowest ends, in r²SCAN": [{"eV higher, in the large cell": 0.0, "nearest atoms": {"Al": 4}, "shortest distance, Å": 1.84}, {"eV higher, in the small cell": 0.48, "nearest atoms": {"Al": 4}, "shortest distance, Å": 1.87}]}, "doubts": ["Some of these results are doubtful; see the notes after them."], "notes_on_the_results": {"doubts": ["Another form lies within 0.04 eV, and may be the real one."]}}], "lower pairs": [{"defect": "N at a vacancy of Ni, near Ni on the Al site 1a", "the added resistivity in the dilute limit, in µΩ·cm per at.%, as a mean over directions": {"r²SCAN": 37.0, "PBEsol": 36.4, "RPBE": 36.9, "LAK": 37.3}, "the methods' range, as % of their mean": 2, "its energy less that of N off the middle of the Al site 1a, which has the same atoms, eV": {"r²SCAN": -0.91, "PBEsol": -0.83, "RPBE": -0.81}, "that resistivity along each axis, in r²SCAN": {"a": 31.1, "c": 48.8}, "that resistivity from the small cell, in r²SCAN": {"relaxed": 36.9}, "the relaxed defect, in r²SCAN": {"nearest atoms' distances from it, Å (and those of their sites in the perfect crystal)": ["1 Al at 1.85 (1.77)", "2 Al at 1.92 (2.05)", "1 Ni at 1.95 (1.12)"], "largest move of a host atom, Å": 2.19, "distance from the site's middle, Å": 2.2, "its distance from the nearest site, which is Ni's, Å": 1.12, "host atoms that moved over 1 Å": ["Ni by 2.19 Å, to 0.25 Å from the nearest site, which is Al's"], "swelling of the crystal at a fixed number of sites, Å³, from the stress": -3.0, "Bader charge, e": -2.19, "host atoms' median Bader charges, e": {"Ni": -2.73}}, "search": {"starts": 8, "of which ended in this form": 1, "next lowest ends, in r²SCAN": [{"eV higher, in the large cell": 0.08, "nearest atoms": {"Al": 4}, "shortest distance, Å": 1.84}, {"eV higher, in the large cell": 0.88, "nearest atoms": {"Ni": 3, "Al": 1}, "shortest distance, Å": 1.84}]}}, {"defect": "N at a vacancy of Ni, near Ni on the Al site 2d", "the added resistivity in the dilute limit, in µΩ·cm per at.%, as a mean over directions": {"r²SCAN": 41.1, "PBEsol": 38.1, "RPBE": 38.4, "LAK": 44.4}, "the methods' range, as % of their mean": 16, "its energy less that of N bound to a vacancy on the Al site 2d, which has the same atoms, eV": {"r²SCAN": -0.67, "PBEsol": -0.75, "RPBE": -0.63}, "that resistivity along each axis, in r²SCAN": {"a": 33.1, "c": 57.1}, "that resistivity from the small cell, in r²SCAN": {"relaxed": 42.1}, "the relaxed defect, in r²SCAN": {"nearest atoms' distances from it, Å (and those of their sites in the perfect crystal)": ["1 Al at 1.81 (1.49)", "3 Al at 2.00 (2.31)"], "largest move of a host atom, Å": 2.43, "distance from the site's middle, Å": 3.38, "its distance from the nearest site, which is Ni's, Å": 0.95, "host atoms that moved over 1 Å": ["Ni by 2.43 Å, to 0.00 Å from the nearest site, which is Al's"], "swelling of the crystal at a fixed number of sites, Å³, from the stress": -4.6, "Bader charge, e": -2.51, "host atoms' median Bader charges, e": {"Ni": -2.73}}, "search": {"starts": 14, "of which ended in this form": 1, "next lowest ends, in r²SCAN": [{"eV higher, in the large cell": 0.04, "nearest atoms": {"Ni": 1, "Al": 3}, "shortest distance, Å": 1.81}, {"eV higher, in the large cell": 0.06, "nearest atoms": {"Al": 4}, "shortest distance, Å": 1.84}]}}], "where it sits": {"about": "Each place's energy over the lowest one's, in eV, with any host atom that it replaces returned to the crystal. Vibrations are left out, and this doesn't say how much dissolves. Those of the lower pairs that have a displaced host atom are left out of all this, and can be the lowest near a bound. The energies depend on the host's chemical potentials, and are given at the two outer bounds, where one of its own point defects costs nothing. A compound that forms a second phase first can stop an eV or more short of either. A functional is left out if those defects lack it, or if in it they would form by themselves. A place that is lowest at both bounds is lowest at any composition, and otherwise these don't settle it.", "at the bound that is rich in Ni": {"between the sites": {"r²SCAN": 0.0, "PBEsol": 0.0, "RPBE": 0.0}, "off the middle of the Al site 1a": {"r²SCAN": 2.79, "PBEsol": 2.73, "RPBE": 2.51}, "bound to a vacancy on the Al site 2d": {"r²SCAN": 2.23, "PBEsol": 2.23, "RPBE": 1.89}, "bound to a vacancy on the Ni site": {"r²SCAN": 0.12, "PBEsol": 0.1, "RPBE": 0.07}}, "at the bound that is rich in Al": {"between the sites": {"r²SCAN": 0.86, "PBEsol": 0.82, "RPBE": 0.83}, "off the middle of the Al site 1a": {"r²SCAN": 4.31, "PBEsol": 4.16, "RPBE": 3.93}, "bound to a vacancy on the Al site 2d": {"r²SCAN": 3.75, "PBEsol": 3.66, "RPBE": 3.31}, "bound to a vacancy on the Ni site": {"r²SCAN": 0.0, "PBEsol": 0.0, "RPBE": 0.0}}, "halfway between those": {"between the sites": {"r²SCAN": 0.37, "PBEsol": 0.36, "RPBE": 0.38}, "off the middle of the Al site 1a": {"r²SCAN": 3.49, "PBEsol": 3.39, "RPBE": 3.19}, "bound to a vacancy on the Al site 2d": {"r²SCAN": 2.93, "PBEsol": 2.9, "RPBE": 2.56}, "bound to a vacancy on the Ni site": {"r²SCAN": 0.0, "PBEsol": 0.0, "RPBE": 0.0}}}, "series": ["The resistivity of N between the sites in conductors for wiring", "The resistivity of foreign atoms between the sites of Ni2Al3", "The resistivity of N in place of an atom in conductors for wiring", "The resistivity of foreign atoms on the Al site 1a of Ni2Al3", "The resistivity of foreign atoms on the Al site 2d of Ni2Al3", "The resistivity of foreign atoms on the Ni site of Ni2Al3", "The resistivity of N paired with a vacancy or a displaced atom in conductors for wiring"], "structures, in r²SCAN": {"crystal": {"primitive vectors, Å": [[4.0062, 0.0, 0.0], [-2.0031, 3.4695, 0.0], [0.0, 0.0, 4.866]], "atoms, Å": ["Al 0 0 0", "Al 0 2.313 3.1547", "Al 2.0031 1.1565 1.7113", "Ni 0 2.313 0.7111", "Ni 2.0031 1.1565 4.1549"], "supercell, in primitive vectors": [[0, 0, 3], [2, 4, 1], [-2, 2, -1]]}, "N between the sites": {"place in the crystal, Å": [1.006, 0.581, 3.076], "nearest atoms, from there": ["N 0 0 0", "Al 0.994 0.574 -1.465", "Ni 1.185 0.684 1.272", "Al -1.066 1.656 0.046", "Al 0.901 -1.751 0.046", "Al -0.974 -0.562 1.639", "Ni -1.038 1.758 -2.417", "Ni 1.003 -1.777 -2.417", "Ni -1.011 1.746 2.515", "Ni 1.006 -1.749 2.515", "Ni -1.018 -2.934 1.085", "Ni -3.05 0.585 1.085", "Al -1.022 -0.59 -3.118", "Al -1.034 -2.932 -1.381", "Al -3.057 0.57 -1.381", "Al -3.029 -1.749 0.069", "Al 3.067 1.771 0.098", "Al 3.051 -0.589 1.866", "Al 1.016 2.936 1.866", "Al 0.976 0.563 3.57", "Ni 0.98 0.566 -3.814", "Ni 2.98 1.721 -2.337", "Ni -3.015 -1.741 -2.369", "Ni -2.993 -1.728 2.482", "Ni -0.992 4.009 1.07", "Ni 2.976 -2.864 1.07", "Ni 3.029 1.749 2.538"]}, "N off the middle of the Al site 1a": {"place in the crystal, Å": [0.0, 0.0, 0.0], "nearest atoms, from there": ["N 0.787 0.454 0.592", "Ni 0.036 2.131 0.685", "Ni 1.863 -1.035 0.685", "Ni 1.959 1.131 -0.739", "Ni -0.022 -2.309 -0.727", "Ni -2.01 1.135 -0.727", "Ni -2.035 -1.175 0.716", "Al -1.977 -1.141 -1.699", "Al -0.054 -2.31 1.702", "Al -2.027 1.108 1.702", "Al -0.037 2.315 -1.75", "Al 1.986 -1.189 -1.75", "Al 2.117 1.222 1.801", "Al -2.007 -1.159 3.153", "Al -0.015 -2.306 -3.163", "Al -2.005 1.14 -3.163", "Al 2.001 1.155 -3.163", "Al -0.014 2.314 3.182", "Al 1.997 -1.169 3.182", "Al -1.986 3.431 0.009", "Al 1.979 -3.435 0.009", "Al -2.009 -3.466 -0.011", "Al -4.006 -0.007 -0.011", "Al 4.018 0.013 -0.029", "Al 2.021 3.473 -0.029", "Ni 0.004 4.596 -0.704", "Ni 3.982 -2.294 -0.704"]}, "N bound to a vacancy on the Al site 2d": {"place of the site that lost its atom, Å": [0.0, 2.313, 3.155], "nearest atoms, from there": ["N 0 -1.173 -1.398", "Ni 0 -0.01 2.394", "Ni 0 2.359 0.995", "Al 1.872 -1.165 -1.344", "Al -1.872 -1.165 -1.344", "Ni 2.084 -1.208 1.064", "Ni -2.084 -1.208 1.064", "Ni 0 0.185 -2.629", "Al 0 2.332 -1.435", "Al 1.962 1.124 1.605", "Al -1.962 1.124 1.605", "Al 0 -2.275 1.602", "Al 0 -2.313 -3.015", "Al 3.986 -0.019 0", "Al -3.986 -0.019 0", "Al 2.028 1.196 -3.235", "Al -2.028 1.196 -3.235", "Al 1.999 3.473 -0.007", "Al -1.999 3.473 -0.007", "Al 2.038 -3.504 0.005", "Al -2.038 -3.504 0.005", "Al 0 2.294 3.402", "Al 1.989 -1.152 3.432", "Al -1.989 -1.152 3.432", "Ni 2.01 -1.15 -3.86", "Ni -2.01 -1.15 -3.86", "Ni 0 2.347 -3.897", "Ni 2.037 -3.506 -2.446", "Ni -2.037 -3.506 -2.446"]}, "N bound to a vacancy on the Ni site": {"place in the crystal, Å": [0.0, 2.313, 0.711], "nearest atoms, from there": ["N 0 0 0.959", "Al 1.741 -1.005 0.955", "Al 0 2.01 0.955", "Al -1.741 -1.005 0.955", "Al 0 0 -2.388", "Al 1.995 1.152 -0.931", "Al 0 -2.303 -0.931", "Al -1.995 1.152 -0.931", "Al 0 0 2.767", "Ni 2.049 -1.183 -1.474", "Ni 0 2.366 -1.474", "Ni -2.049 -1.183 -1.474", "Ni 3.919 0.007 -0.006", "Ni 1.966 3.39 -0.006", "Ni -1.966 3.39 -0.006", "Ni 1.953 -3.397 -0.006", "Ni -1.953 -3.397 -0.006", "Ni -3.919 0.007 -0.006", "Ni 2.009 -1.16 3.494", "Ni 0 2.32 3.494", "Ni -2.009 -1.16 3.494", "Al 1.998 -1.153 -3.872", "Al 0 2.307 -3.872", "Al -1.998 -1.153 -3.872"]}, "N at a vacancy of Ni, near Ni on the Al site 1a": {"place of the site that lost its atom, Å": [0.0, 0.0, 0.0], "nearest atoms, from there": ["Ni 0.169 0.098 -0.158", "N 1.36 0.785 -1.545", "Ni -1.935 -1.117 0.694", "Ni 0.008 -2.322 -0.714", "Ni -2.007 1.168 -0.714", "Ni -0.05 2.373 0.754", "Ni 2.03 -1.23 0.754", "Al 1.917 1.107 1.601", "Al 0.028 2.161 -1.684", "Al 1.886 -1.056 -1.684", "Al 0.009 -2.227 1.691", "Al -1.924 -1.111 -1.698", "Al -1.924 1.121 1.691", "Al -2 -1.155 3.155", "Al 0.017 2.322 3.161", "Al 2.019 -1.146 3.161", "Al 0.011 -2.337 -3.168", "Al -2.019 1.178 -3.168", "Al 1.986 1.147 -3.251", "Al 3.986 0.015 0.12", "Al 2.006 3.444 0.12", "Al -1.995 -3.454 0.004", "Al -3.989 0 0.004", "Al -2.02 3.476 -0.015", "Al 2 -3.487 -0.015", "Ni 0.034 4.559 -0.719", "Ni 3.965 -2.251 -0.719", "Ni -0.018 2.324 -4.186", "Ni 2.003 -1.178 -4.186", "Al 4.107 2.371 -1.698"]}, "N at a vacancy of Ni, near Ni on the Al site 2d": {"place of the site that lost its atom, Å": [0.0, 2.313, 3.155], "nearest atoms, from there": ["Ni 0 0 -0.003", "Ni 0 0 -2.501", "Al 1.898 1.096 1.331", "Al 0 -2.192 1.331", "Al -1.898 1.096 1.331", "Al 1.888 -1.09 -1.402", "Al 0 2.18 -1.402", "Al -1.888 -1.09 -1.402", "Ni 2.106 -1.216 0.959", "Ni 0 2.432 0.959", "Ni -2.106 -1.216 0.959", "N 0 0 3.377", "Al 1.731 -0.999 3.362", "Al 0 1.998 3.362", "Al -1.731 -0.999 3.362", "Al 2.011 1.161 -3.173", "Al 0 -2.323 -3.173", "Al -2.011 1.161 -3.173", "Al 4.053 -0.032 -0.031", "Al 1.999 3.526 -0.031", "Al -1.999 3.526 -0.031", "Al 2.054 -3.494 -0.031", "Al -2.054 -3.494 -0.031", "Al -4.053 -0.032 -0.031", "Ni 2.018 -1.165 -3.847", "Ni 0 2.33 -3.847", "Ni -2.018 -1.165 -3.847", "Al 0 0 5.185"]}}, "run_times": ["r²SCAN relaxation of the perfect crystal in our DFT code (5 atoms): 13 s on 8 vCPUs (AMD EPYC).", "r²SCAN relaxations from several starts, without symmetry, in our DFT code, 11 runs (90 to 91 atoms): 354 to 2,546 s each on 16 vCPUs (AMD EPYC, Intel Xeon, Intel Xeon 6975P-C).", "r²SCAN relaxation in our DFT code, 13 runs (180 to 181 atoms): 152 to 934 s each on 16 vCPUs (AMD EPYC, Intel Xeon, Intel Xeon 6975P-C).", "r²SCAN search for lower electronic states in our DFT code, 6 runs (90 to 91 atoms): 277 to 954 s each on 16 vCPUs (AMD EPYC, AMD EPYC 9755, Intel Xeon).", "PBEsol stresses of the perfect crystal, for its volume, in our DFT code (5 atoms): 15 s on 8 vCPUs (AMD EPYC).", "PBEsol search for lower electronic states in our DFT code, 6 runs (90 to 91 atoms): 169 to 368 s each on 16 vCPUs (AMD EPYC, AMD EPYC 9755, Intel Xeon, Intel Xeon 6975P-C).", "RPBE stresses of the perfect crystal, for its volume, in our DFT code (5 atoms): 14 s on 8 vCPUs (AMD EPYC).", "RPBE search for lower electronic states in our DFT code, 6 runs (90 to 91 atoms): 165 to 413 s each on 16 vCPUs (AMD EPYC, Intel Xeon, Intel Xeon 6975P-C).", "r²SCAN residual resistivity in our DFT code, 15 runs (90 to 181 atoms): 71 to 447 s each on 16 vCPUs (AMD EPYC, AMD EPYC 9755, Intel Xeon, Intel Xeon 6975P-C).", "PBEsol residual resistivity in our DFT code, 6 runs (180 to 181 atoms): 202 to 418 s each on 16 vCPUs (AMD EPYC, Intel Xeon, Intel Xeon 6975P-C).", "RPBE residual resistivity in our DFT code, 6 runs (180 to 181 atoms): 156 to 604 s each on 16 vCPUs (AMD EPYC, AMD EPYC 9R45, Intel Xeon).", "LAK stresses of the perfect crystal, for its volume, in our DFT code (5 atoms): 19 s on 8 vCPUs (AMD EPYC).", "LAK residual resistivity in our DFT code, 6 runs (180 to 181 atoms): 207 to 693 s each on 16 vCPUs (AMD EPYC, Intel Xeon).", "r²SCAN single point on the perfect supercell in our DFT code, 2 runs (90 to 180 atoms): 17 to 19 s each on 16 vCPUs (AMD EPYC).", "PBEsol single point on the perfect supercell in our DFT code (180 atoms): 18 s on 16 vCPUs (AMD EPYC).", "RPBE single point on the perfect supercell in our DFT code (180 atoms): 15 s on 16 vCPUs (AMD EPYC).", "r²SCAN stresses of the perfect crystal, for its volume, in our DFT code (5 atoms): 42 s on 8 vCPUs (Intel Xeon)."]}